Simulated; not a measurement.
{"formula": "Sr3Ta6Si4O26", "space_group": "P-62m", "property": "second-order optical susceptibility", "method": {"name": "r²SCAN perturbation theory to third order, for the electrons at low frequency with the ions held", "program": "The DFT code, with our own scripts for the figures over directions", "known_error": "In our tests on 17 crystals with gaps over 1.5 eV in r²SCAN, a main entry was typically 15% from the one measured with infrared light and at worst 3 times it, in NaNO₂, and small entries were far rougher."}, "notes": ["The response has local fields but no excitons, and keeps r²SCAN's own gap, which is about 3.7 eV on its k-mesh, though a mesh can miss the band edges.", "d is half of χ⁽²⁾, in Voigt's notation with x along a and z along c. Symmetry, and Kleinman's at low frequency, gives the entries that aren't listed, and all change sign in the inverted crystal.", "A powder's d is Kurtz and Perry's root mean square over orientations, which ignores phase matching. The largest d is a size, without its sign.", "Miller's ratio is the powder's d over the cube of the mean linear susceptibility.", "The values leave out spin–orbit coupling.", "The remaining notes are on the crystal's structure and ground state.", "In a wide-gap oxide of Ti, V, Nb, Ta, Mo or W, the gap in r²SCAN is typically 0 to 15% below the measured edge of absorption, by our tests."], "values": {"powder_d_pm_per_V": 0.41, "largest_d_with_pump_and_harmonic_polarised_alike_pm_per_V": 0.59, "light_polarised_for_that_d": "along a", "d_pm_per_V": {"d11": 0.59}, "refractive_indices_for_light_polarised": {"across c": 1.887, "along c": 2.045}, "miller_ratio_pm_per_V": 0.019}, "structure": {"cell": {"a": 8.932, "c": 7.633}, "sites": [["Sr", "3f", 0.3993, 0, 0], ["Ta", "6i", 0.7616, 0, 0.255], ["Si", "4h", "1/3", "2/3", 0.2891], ["O", "2d", "1/3", "2/3", 0.5], ["O", "3f", 0.7848, 0, 0], ["O", "3g", 0.713, 0, 0.5], ["O", "6i", 0.187, 0, 0.2713], ["O", "12l", 0.1774, 0.6868, 0.2061]], "relaxed_in": "r²SCAN", "starting_structure": "a measured one from the Crystallography Open Database"}, "ground_state": {"method": "r²SCAN", "program": "dft", "energy_above_hull_meV_per_atom": 5, "magnetic_order": "none"}, "run_times": {"this_property": ["r²SCAN DFPT Raman tensors and χ⁽²⁾ with their ground state (39 atoms, 2×2×2 k-mesh, 4×4×4 k-mesh for the density and further k-points of its own for the field's response): 6.2 min on 16 vCPUs (Intel Xeon 6975P-C)."]}}